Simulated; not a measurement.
{"formula": "TaVRuAl", "space_group": "F-43m", "property": "relaxed structure and formation energy", "method": {"name": "r²SCAN", "program": "dft", "known_error": "On magnetic metals in our tests, it missed measured formation enthalpies by 0.08 eV per atom and volumes by 2% on average. Its competing phases and elements may have used any of our builds. Put on one zero, their energies agreed within 0.13 meV per atom in nine of ten, but about one magnetic run in fifty ended in another state."}, "notes": ["A learned potential took the relaxation's first steps, and DFT finished it. No distortion of lower symmetry was looked for, except any that an order of spins or orbitals brings, so the crystal may be unstable against one.", "In our tests the cohesive energies of 22 transition metals missed by 0.4 eV per atom on average, and a compound carries its elements' errors in proportion.", "The formation energy is relative to bcc Ta, bcc V, hcp Ru and fcc Al.", "Our list of phases has no other structure of this formula, so none was compared.", "r²SCAN can give a metal moments that are too large, or that the real one lacks, and can choose the wrong order."], "caution": "Some of these results are doubtful; see the notes after them.", "structure": {"cell": {"a": 6.216}, "sites": [["Ta", "4a", 0, 0, 0], ["V", "4c", 0.25, 0.25, 0.25], ["Ru", "4d", 0.75, 0.75, 0.75], ["Al", "4b", 0.5, 0.5, 0.5]], "relaxed_in": "r²SCAN", "before_relaxation": {"source": "a calculated one from the Alexandria database", "space_group": "F-43m", "cell": {"a": 6.246}, "sites": [["Ta", "4a", 0, 0, 0], ["V", "4c", 0.25, 0.25, 0.25], ["Ru", "4d", 0.75, 0.75, 0.75], ["Al", "4b", 0.5, 0.5, 0.5]]}}, "values": {"formation_energy_eV_per_atom": -0.561, "energy_above_hull_meV_per_atom": 16, "cohesive_energy_eV_per_atom": 6.19, "band_gap_eV": 0.0, "states_at_fermi_level_per_eV_per_atom": 0.04, "unenhanced_sommerfeld_coefficient_mJ_per_K2_per_mol_of_atoms": 0.09, "density_g_per_cm3": 9.95, "volume_Å3_per_atom": 15.01, "magnetic_order": "ferromagnetic", "kind_of_order_is_decided_in_this_method": true, "net_moment_μB_per_formula_unit": 2.99, "formation_energy_with_spin_orbit_eV_per_atom": -0.563, "band_gap_with_spin_orbit_eV": 0.0, "states_at_fermi_level_with_spin_orbit_per_eV_per_atom": 0.04, "dimensions_of_bonding": 3, "is_polar": false, "nearest_neighbours_Å": {"Ta–Ru": 2.69, "Ta–V": 2.69, "V–Al": 2.69}, "neighbours": {"Ta": "4 Ru at 2.69 Å, 4 V at 2.69 Å and 6 Al at 3.11 Å", "V": "4 Ta at 2.69 Å, 4 Al at 2.69 Å and 6 Ru at 3.11 Å", "Ru": "4 Ta at 2.69 Å, 4 Al at 2.69 Å and 6 V at 3.11 Å", "Al": "4 V at 2.69 Å, 4 Ru at 2.69 Å and 6 Ta at 3.11 Å"}, "lowest_mixture_of_other_formulas": [{"formula": "Ru2TaAl", "space_group": "Fm-3m", "share_of_atoms": 0.5, "formation_energy_eV_per_atom": -0.833, "structure_is_from": "the Materials Project"}, {"formula": "TaV2Al", "space_group": "Fm-3m", "share_of_atoms": 0.5, "formation_energy_eV_per_atom": -0.322, "structure_is_by_analogy": true}], "energy_above_that_mixture_meV_per_atom": 16}, "notes_on_the_results": {"notes": ["The values with spin–orbit coupling rest on a further run, with no atom moved and the spins started along c. All the others leave it out. The coupling's change in the states at the Fermi level is only rough, above all near a band's edge, since its tetrahedra aren't corrected for the bands' curvature. The states vary steeply with energy near the Fermi level, so their average can be far from the density at that level itself.", "The hull is built from a list of measured and predicted phases of these elements, in the same method. Most of those were relaxed by a learned potential and then loosely by DFT, which in a few left the potential's cell as it was. Where a further search of such a phase's structure and magnetic order ended lower and lowers the hull, that result counts.", "The states at the Fermi level are averaged over about 0.1 eV. Its bands overlap so little that this average may be what gives it most of them, so they and the Sommerfeld coefficient are only rough.", "It has no gap, as the valence and conduction bands overlap, by at least 0.03 eV.", "With spin–orbit coupling it has no gap, as the valence and conduction bands, of both spins together, overlap by at least 0.05 eV. Without it there is none, as they overlap by at least 0.03 eV. The two overlaps come from different k-points, so a change in them needn't all be the coupling's."]}, "run_times": {"relaxation_and_ground_state": ["The learned potential PET-OMat, first guess at the structure, which DFT may not use (4 atoms): 7 s on 4 vCPUs (AMD EPYC).", "r²SCAN single point, 7 runs: from 3 s (4 atoms, 9×9×9 k-mesh, light settings) to 27 s (8 atoms, 512 k-points, spin-polarised, light settings) on 4 vCPUs, summing to 80 s.", "r²SCAN single point, 2 runs (16 atoms, 256 k-points, spin-polarised, light settings): 17 to 24 s each on 16 vCPUs (Intel Xeon).", "r²SCAN relaxation, 2 runs (4 atoms, spin-polarised): 11 s (9×9×9 k-mesh, 2 steps) and 14 s (7×7×7 k-mesh, 4 steps) on 4 vCPUs (Intel Xeon).", "r²SCAN relaxation, 2 runs (spin-polarised, 4 steps): 11 s (8 atoms, 196 k-points) and 13 s (4 atoms, 15×15×15 k-mesh) on 16 vCPUs (Intel Xeon).", "r²SCAN single point with band energies, 5 runs (4 atoms, 15×15×15 k-mesh, spin-polarised): from 9 s (bands at 13 k-points) to 29 s (bands at 132 k-points) on 4 vCPUs, summing to 1.7 min.", "r²SCAN single point with band energies (4 atoms, 15×15×15 k-mesh, bands at 377 k-points, spin-polarised): 7 s on 16 vCPUs (AMD EPYC).", "r²SCAN single point with density of states (4 atoms, 13×13×13 k-mesh, spin-polarised): 46 s on 4 vCPUs (Intel Xeon).", "r²SCAN+SOC single point with density of states (4 atoms, 13×13×13 k-mesh): 29 s on 16 vCPUs (Intel Xeon).", "r²SCAN+SOC single point with band energies (4 atoms, 13×13×13 k-mesh, bands at 13 k-points): 35 s on 4 vCPUs (AMD EPYC).", "Together these used 46 vCPU-minutes."]}}